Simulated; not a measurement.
{"material": "amorphous Zn₃₅Si₃₀W₂₀Sn₁₅ oxide", "nominal_atomic_percent": {"O": 64.91, "Si": 10.53, "Sn": 5.26, "W": 7.02, "Zn": 12.28}, "how_its_cells_were_made": "The learned potential PET-MAD-S 1.6 cooled 6 melts of about 99 atoms (starting temperature 3500 to 4300 K) at 77 to 95 K/ps, with its pressure corrected to DFT's, to 45% of their starting temperature, and then to 300 K in a few ps. VASP, in r²SCAN+rVV10 without spin, then relaxed each glass's atoms and volume at 0 K. Springs kept the hot anions from pairing. So fast a quench leaves more disorder than a real glass has, and the composition may really crystallise or unmix.", "cell": "Number 1 of 6. One cell's values scatter about the glass's.", "atoms_in_the_cell": {"O": 63, "Si": 10, "Sn": 5, "W": 7, "Zn": 12}, "structure": {"method": "A learned potential's quench, last relaxed in r²SCAN+rVV10 by our DFT code.", "cubic_cell_side_angstrom": 10.965, "positions_angstrom": {"O": [[10.45, 5.73, 10.85], [6.99, 2.18, 6.03], [1.94, 1.93, 4.91], [8.04, 5.95, 9.76], [7.89, 7.08, 6.6], [2.85, 3.21, 2.69], [2.28, 5.1, 10.83], [1.74, 0.01, 0.24], [9.53, 2.89, 9.31], [1.82, 8.3, 0.81], [0.51, 10.72, 5.01], [6.92, 2.94, 10.46], [1.09, 3.16, 8.78], [2.58, 0.78, 8.34], [10.59, 9.67, 1.34], [2.29, 9.49, 7.0], [0.08, 0.71, 9.03], [5.88, 5.34, 5.28], [5.74, 1.94, 1.7], [2.41, 5.26, 7.68], [8.85, 10.13, 5.59], [0.92, 5.88, 5.41], [8.22, 6.39, 4.1], [2.03, 6.2, 2.49], [5.89, 1.26, 8.5], [8.81, 10.81, 10.55], [3.07, 9.28, 9.41], [3.28, 4.22, 4.99], [4.34, 6.77, 10.12], [6.02, 8.5, 9.26], [6.99, 4.64, 7.67], [5.27, 10.72, 6.02], [4.14, 2.47, 6.85], [4.12, 9.26, 4.1], [6.42, 8.6, 4.86], [4.45, 4.17, 9.0], [3.62, 0.55, 2.23], [5.11, 10.74, 10.53], [4.54, 6.63, 2.93], [8.18, 5.5, 1.36], [10.05, 4.6, 3.01], [10.15, 1.99, 4.24], [0.45, 9.34, 9.77], [8.91, 8.67, 8.67], [10.88, 9.94, 7.39], [8.46, 0.37, 7.93], [1.71, 8.61, 3.66], [8.76, 4.29, 5.61], [10.49, 2.12, 6.85], [8.85, 7.88, 0.43], [4.59, 2.0, 4.2], [6.01, 10.95, 3.47], [4.54, 8.63, 1.07], [0.83, 1.2, 2.68], [3.5, 7.1, 5.78], [10.34, 7.2, 2.35], [3.46, 2.46, 10.68], [7.35, 4.13, 3.21], [0.65, 2.91, 0.82], [10.42, 8.24, 5.27], [5.07, 4.63, 0.96], [8.66, 2.44, 1.42], [8.51, 9.03, 2.89]], "Si": [[4.99, 1.1, 2.85], [10.76, 2.24, 8.39], [3.15, 2.77, 4.24], [0.93, 9.61, 0.39], [9.54, 8.51, 1.79], [8.55, 5.23, 3.0], [0.62, 1.18, 4.31], [10.41, 9.79, 5.83], [5.49, 9.91, 4.59], [8.93, 6.3, 0.09]], "Sn": [[10.35, 2.75, 2.35], [2.31, 1.69, 1.18], [3.14, 8.0, 2.43], [6.86, 3.54, 1.42], [8.41, 8.32, 4.74]], "W": [[7.45, 5.35, 6.12], [4.02, 5.08, 10.44], [4.67, 9.07, 10.29], [5.57, 1.44, 6.79], [2.54, 5.6, 6.01], [9.43, 10.33, 8.93], [1.67, 10.26, 8.46]], "Zn": [[5.23, 7.02, 4.61], [7.94, 4.06, 9.19], [0.53, 7.07, 3.89], [3.56, 5.02, 2.53], [0.54, 4.18, 10.3], [0.84, 6.5, 1.04], [5.26, 1.72, 10.43], [8.57, 1.7, 10.61], [8.94, 2.33, 5.82], [2.58, 9.03, 5.24], [2.99, 2.75, 8.62], [7.48, 7.45, 8.6]]}}, "density": {"method": "The volume that VASP's r²SCAN+rVV10 gave after the learned potential's quench.", "known_error": "It was 4% from the measured density (root mean square) in 45 oxide glasses and dense films.", "g_per_cm3": 4.98}, "thermal_conductivity": {"method": "Calculated by the harmonic theory of Allen and Feldman, in r²SCAN+rVV10 without spin, by our plane-wave PAW DFT code. That relaxed the cell's atoms again at its volume, to 0.003 eV/Å, and found its force constants by perturbation theory, at 500 eV and Γ. They were interpolated to 4×4×4 wavevectors, with the long-ranged forces of the Born charges. A mode's diffusivity sums its couplings to the others by the heat flux, and we gave that sum's delta function a Gaussian's standard deviation of 1.2 meV, which is four spacings of the lower half of the modes. The modes have Bose–Einstein statistics, and the structure is frozen at every temperature. Anharmonicity, the long free paths of sound waves, any electrons' heat and a film's interfaces are left out.", "known_error": "It usually reads low, and it failed its check on films. For about 55 bulk oxide glasses at room temperature, it gave a median 0.8 of the measured value, and 0.65 to 1.1 for eight in ten. About a quarter of those were measured as diffusivities, which we multiplied by our own heat capacities. For 19 oxide and nitride films the median was 0.8 too, but that range was 0.5 to 1.6, and it predicted the changes between one laboratory's films no better than assuming none. In–Zn and In–Ga–Zn oxides read 0.45 to 0.75, and no oxide of Hf or Zr could be checked. Other temperatures are nearly unchecked, and the cold values can be much lower still, as Si₃N₄'s was at 100 K.", "at_300_k_w_per_m_k": 0.53, "along_x_y_and_z_at_300_k_w_per_m_k": [0.493, 0.542, 0.555], "by_temperature_w_per_m_k": {"100 K": 0.314, "150 K": 0.404, "200 K": 0.461, "250 K": 0.5, "300 K": 0.53, "400 K": 0.569, "500 K": 0.594, "600 K": 0.61}}, "dielectric_response": {"method": "Perturbation theory in r²SCAN+rVV10 by our DFT code, on a shifted 2×2×2 mesh, with the ions' part from the harmonic modes at Γ. One soft mode can dominate that part in a cell.", "known_error": "These weren't themselves checked against measurements. In 356 oxide cells both constants were a median 2% above those of a method in VASP, whose static constant erred by about 25% against measured oxides. That one was 1.6 to 1.8 times too high for five of nine films with much La or Zr, and only 0.4 to 0.6 of the four highest measured constants, those of Nb₂O₅, SrTa₂O₆, LaLuO₃ and a bismuth borate.", "electronic_dielectric_constant": 3.22, "static_dielectric_constant": 8.18, "mean_born_charges_e": {"O": -1.78, "Si": 3.33, "Sn": 3.94, "W": 4.58, "Zn": 2.25}}, "run_times": ["r²SCAN+rVV10 relaxation, perturbation theory with a field and Allen–Feldman sums in our DFT code (97 atoms): 559 s on 16 vCPUs (AMD EPYC)."]}